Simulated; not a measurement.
{"property": "XPS core-level shifts at a defect", "host": "α-quartz SiO₂", "formula": "SiO2", "space_group": "P3_221", "defect": "C on a site of O next to C on a site of Si", "symbol": "C_O–C_Si(0)", "charge": 0, "series": ["Core-level shifts of C in α-quartz SiO₂", "Core-level shifts of the host's atoms around a guest on a site of O next to C on a site of Si in α-quartz SiO₂"], "method": "Every value is calculated by DFT, and not measured, in the plane-wave PAW program VASP 6.6.1. The cell has 144 sites, on a lattice from r²SCAN in our DFT code, with one mean-value k-point, a cutoff of 410 eV and the PAW files C, O and Si_GW. The start is the lowest state of this charge in an earlier search of many sites, shapes and spins, in r²SCAN and HSE06. Its relaxation is in the meta-GGA r²SCAN, as a closed shell. That state's bonds, charges and core levels are used to choose at most three atoms, within 5.5 Å of the defect. On that structure, r²SCAN, the screened hybrid HSE06 and the GGA PBEsol give each one's binding energy as the difference of two total energies (ΔSCF), without and with a whole core hole. Its electron leaves the cell, the valence electrons relax, and the atoms and the other core electrons are held. The hole has no spin, and there is no spin–orbit coupling. Such an energy holds a constant of the PAW file, so only its shift is given, from a reference in the same supercell. Our own code aligns each cell with the perfect one by its far atoms' core levels, and takes out the potential of a charged defect's images, as Kumagai and Oba's point charges (Phys. Rev. B 89, 195205) in the crystal's calculated static permittivity. Bader charges are from critic2, with the smooth valence density summed in the whole density's basins, so they can differ from all-electron ones. The warm-ups start from neutral atoms' density, which in a charged cell draws a harmless warning from VASP's mixer (BRMIX).", "definitions": "A positive shift is to a higher binding energy. It's that between two peaks of one sample, with one Fermi level, in the limit of few defects. A defect that moves the Fermi level also moves all the peaks together, which isn't counted. A charged defect's own potential is counted, with no screening by free carriers or by a nearby defect of the other sign. The initial-state part is from the Kohn–Sham core level in the ground state, and the screening part is the rest, which is negative where the electrons screen the hole better than at the reference. The final state is the one that an SCF with a closed shell reached, and there are no satellites, widths or intensities. Few atoms lie beside a dilute defect, so a shift doesn't show that its peak could be seen. A small v is a vacancy.", "lab_check": "This method missed its lab check, whose mark was a mean miss of 25%. On 36 shifts of a host's atom with one or two known bonds changed, r²SCAN's mean miss was 0.63 eV, or 56% of the measured shifts' mean size (59% in HSE06 and 52% in PBEsol). Of the 34 that were measured at 0.3 eV or more, it gave 33 the right sign and 1 almost no shift, but it gave the smaller shift of Si–H in silicon the wrong sign. All are lines of O, C, Si, Ge or As, so no metal's line was checked, and none was measured at a lone defect in a bulk crystal. They are of the same bond at a surface, at an interface or in a film, where its strain, screening and charge differ. Our shift was too large in 13 of the 14 where our defect was charged (mostly O–H), and too small in 15 of the 22 where it was neutral. On 6 shifts between two forms of a guest, mostly in heavily doped or implanted samples, r²SCAN's mean miss was 2.55 eV (89%), with every sign right. Most of that miss is from two shifts in SiO₂ between forms of opposite charge, which it made about 2.5 times too large.", "known_error": "In our tests in r²SCAN, a cell about twice as large moved 35 shifts at 16 charged defects by a mean 0.02 eV (1.5% of their mean size) and at most 0.08, and 12 shifts at 6 neutral ones by a mean 0.04 eV (6%) and at most 0.15, at a deep defect in silicon. A cutoff of 600 eV with harder PAW files for the light elements moved 20 shifts by a mean 0.01 eV (0.7%). Like atoms' core levels in the perfect cells differ by up to 0.04 eV, and mostly by under 0.01, so a shift of under 0.1 eV means little. Searching 61 defects again, with three times the random moves, found a lower state at 7 of their 183 stable charges (4%).", "notes": ["In our tests on a few gas molecules, the frozen core of this PAW file for Si made Si 2p shifts about 10% larger than all-electron ΔSCF's in PySCF with bonds to F or Cl, and about 20% with bonds to O."], "lines": [{"line": "C 1s", "atom": "C1", "which": "the defect's own C", "neighbours_in_r²SCAN": "2 O at 1.33 to 1.34 Å and 1 C at 1.36 Å", "Bader_charge_in_r²SCAN_e": 1.07, "against": "the line of C_Si(0) in the same crystal", "shift_eV": {"r²SCAN": -4.17, "HSE06": -4.24, "PBEsol": -4.04}, "agreement_between_methods": "The three methods agree on the sign. They span 0.20 eV, or 5% of their mean size.", "parts_in_r²SCAN_eV": {"initial_state": -3.41, "screening": -0.76}, "alignment_and_images_included_in_r²SCAN_eV": 0.02, "reference_sites_in_r²SCAN": [{"neighbours": "4 O at 1.39 to 1.40 Å", "Bader_charge_e": 2.32}]}, {"line": "C 1s", "atom": "C2", "which": "the defect's own C", "neighbours_in_r²SCAN": "1 C at 1.36 Å, 1 O at 1.40 Å and 1 Si at 1.88 Å", "Bader_charge_in_r²SCAN_e": 0.02, "against": "the line of C_Si(0) in the same crystal", "shift_eV": {"r²SCAN": -6.88, "HSE06": -6.99, "PBEsol": -6.54}, "agreement_between_methods": "The three methods agree on the sign. They span 0.45 eV, or 7% of their mean size.", "parts_in_r²SCAN_eV": {"initial_state": -5.94, "screening": -0.94}, "alignment_and_images_included_in_r²SCAN_eV": 0.02, "reference_sites_in_r²SCAN": [{"neighbours": "4 O at 1.39 to 1.40 Å", "Bader_charge_e": 2.32}]}, {"line": "Si 2p", "atom": "Si3", "which": "the Si whose bonds the defect changes most, or one of several such, which is on or near a site of its own, 1.3 Å from the nearest part of the defect", "neighbours_in_r²SCAN": "3 O at 1.62 to 1.64 Å and 1 C at 1.88 Å", "Bader_charge_in_r²SCAN_e": 3.13, "against": "the line of Si in the perfect crystal", "shift_eV": {"r²SCAN": -0.54, "HSE06": -0.5, "PBEsol": -0.5}, "agreement_between_methods": "The three methods agree on the sign. They span 0.04 eV, or 8% of their mean size.", "parts_in_r²SCAN_eV": {"initial_state": -0.21, "screening": -0.33}, "alignment_and_images_included_in_r²SCAN_eV": -0.03, "reference_sites_in_r²SCAN": [{"neighbours": "4 O at 1.61 to 1.62 Å", "Bader_charge_e": 3.23}]}], "structure_in_r²SCAN": {"shape": "One C lies 0.46 Å from a 4-fold site of Si, with 2 O at 1.33 to 1.34 Å and 1 C at 1.36 Å. One C lies 0.94 Å from a 4-fold site of Si, with 1 C at 1.36 Å, 1 O at 1.40 Å and 1 Si at 1.88 Å. A 2-fold site of O is empty, 1.85 Å from the C and 1.30 Å from the C. Those two atoms are 1.36 Å apart.", "largest_force_eV_per_Å": 0.03, "triplet_above_the_closed_shell_at_this_structure_and_k_point_eV": 2.8, "nearest_and_most_shifted_atoms": {"columns": "atom, x, y and z (Å from the defect's middle), Bader charge (e), and initial-state shift (eV; C 1s, O 1s and Si 2p) from its own site in the perfect crystal, or for one of the defect's own atoms from its reference", "rows": ["C1 -0.578 -0.040 -0.804 +1.07 -3.41", "C2 -0.305 -0.223 0.515 +0.02 -5.94", "Si3 1.368 -0.375 1.349 +3.13 -0.21", "O4 0.068 -0.623 -1.815 -1.41 +0.98", "O5 -1.629 0.696 -1.190 -1.42 +0.85", "O6 -1.366 0.074 1.376 -1.40 +0.40", "O7 2.610 -0.464 0.320 -1.62 -0.03", "O8 1.658 0.881 2.358 -1.62 -0.03", "Si9 0.591 -2.122 -2.235 +3.22 +0.34", "O10 1.397 -1.711 2.269 -1.61 -0.23", "Si11 -2.166 1.844 -2.225 +3.23 +0.35", "Si12 -2.974 -0.071 1.575 +3.22 +0.06", "Si13 4.028 -0.055 -0.333 +3.24 +0.04", "O14 1.333 -2.817 -0.992 -1.61 +0.22", "O15 3.858 1.391 -1.031 -1.61 -0.14", "O16 2.057 0.848 -2.898 -1.62 -0.11", "O17 -0.977 2.558 -3.062 -1.61 +0.26", "O18 -0.572 -3.092 -2.815 -1.61 +0.24"]}, "references": {"C_Si(0)": "One C lies on a 4-fold site of Si, with 4 O at 1.39 to 1.40 Å."}, "primitive_cell_Å": ["4.9192 0.0000 0.0000", "-2.4596 4.2602 0.0000", "0.0000 0.0000 5.4160"], "supercell_matrix": [[-2, 1, 0], [-2, -3, 0], [2, 1, 2]], "nearest_image_Å": 13}, "run_times": ["r²SCAN relaxation in VASP, with core levels and a triplet's single point, 2 runs (144 atoms): 675 to 1,626 s each on 16 vCPUs (AMD EPYC, Intel Xeon).", "r²SCAN relaxation of the perfect cell in VASP, with core levels and Bader charges (144 atoms): 271 s on 16 vCPUs (Intel Xeon).", "r²SCAN single point in VASP, and its Bader charges in critic2, 3 runs (144 atoms): 191 to 291 s each on 16 vCPUs (AMD EPYC, Intel Xeon).", "r²SCAN single points without a core hole and with each, in VASP, from a semilocal warm-up, 4 runs (144 atoms): 248 to 927 s each on 16 vCPUs (AMD EPYC, Intel Xeon).", "HSE06 single point without a core hole, in VASP, from a semilocal warm-up, 3 runs (144 atoms): 511 to 608 s each on 16 vCPUs (AMD EPYC, Intel Xeon).", "HSE06 single point with a core hole, in VASP, from a semilocal warm-up, 6 runs (144 atoms): 548 to 1,044 s each on 16 vCPUs (AMD EPYC).", "PBEsol single points without a core hole and with each, in VASP, from a semilocal warm-up, 4 runs (144 atoms): 152 to 341 s each on 16 vCPUs (AMD EPYC).", "PBEsol single point without a core hole, in VASP, from a semilocal warm-up (144 atoms): 74 s on 16 vCPUs (Intel Xeon)."]}